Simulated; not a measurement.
{"formula": "SrCaNiZn", "space_group": "R3m", "property": "Bader charges", "method": {"name": "r²SCAN+rVV10, with Bader's analysis of the density", "program": "our DFT code", "known_error": "In our tests on over 100 crystals, our DFT code's and VASP's mean charges of an element differed by 0.01 e in the median, and by about 0.3 e at most, in perchlorates, where our DFT code's match a calculation with all the electrons."}, "notes": ["A Bader charge is not an oxidation state: in a salt it's usually smaller, and in an alloy it also counts how the atoms share the space.", "Our own script averages the atoms' charges, and gives any maximum of the density on a bond between two like atoms of a non-metal or metalloid to those atoms.", "Electrons between the atoms, as in an electride, count as an atom's unless the density has a maximum there."], "structure": {"cell": {"a": 4.174, "c": 22.598}, "sites": [["Sr", "3a", 0, 0, 0], ["Ca", "3a", 0, 0, 0.1741], ["Ni", "3a", 0, 0, 0.4256], ["Zn", "3a", 0, 0, 0.7595]], "relaxed_in": "r²SCAN+rVV10", "starting_structure": "a calculated one from the Alexandria database"}, "values": {"mean_charges_e": {"Sr": 1.06, "Ca": 0.87, "Ni": -1.22, "Zn": -0.71}, "mean_basin_volumes_Å3": {"Sr": 29.2, "Ca": 30.0, "Ni": 28.8, "Zn": 25.6}}, "ground_state": {"method": "r²SCAN+rVV10", "program": "our DFT code", "energy_above_hull_meV_per_atom": 32, "magnetic_order": "none"}, "run_times": {"this_property": ["Our DFT code, r²SCAN+rVV10 single point with Bader charges (4 atoms, 2,048 k-points): 33 s on 4 vCPUs (AMD EPYC)."]}}